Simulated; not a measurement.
{"formula": "La2CuO4", "space_group": "Cmce", "property": "electric field gradients and quadrupole couplings", "method": {"name": "r²SCAN+U (U = 3 eV on Cu)", "program": "dft", "known_error": "In our tests on 74 crystals, none a known magnet or with a U, 83 quadrupole couplings lay typically 10% from the measured ones, but small ones can be far off, and in four salts with nearly degenerate d orbitals Fe's Mössbauer splittings were mostly 1.6 to 3 times too large."}, "notes": ["The gradients are for atoms at rest. Vzz is the tensor's principal value of largest size. A coupling is the size of eQVzz/h, for the isotope's tabulated quadrupole moment Q (Stone, IAEA, INDC(NDS)-0833, 2021). A site's number counts its element's sites in the structure's order.", "The gradients are those of the magnetic state, whose order, uneven filling of the orbitals or slight distortion can give a site a gradient or an asymmetry that the structure's symmetry forbids. Where it makes a site's atoms differ, the largest is given. An NQR line leaves out the hyperfine field of that order, which would split it.", "The remaining notes are on the crystal's structure and ground state.", "A real form can lie above another if it is made at high pressure or temperature. DFT can also misrank two forms, as r²SCAN puts rutile above anatase, and hcp Co above bcc.", "In our tests on ten oxides and oxychlorides of divalent Cu, the gap in r²SCAN with a U missed measured ones by 0.4 eV on average, and was from 1.0 too narrow to 0.4 too wide.", "r²SCAN+U can choose the wrong magnetic order, or give one to a crystal that really has none."], "caution": "The crystal's structure or ground state is in some doubt; see the notes after the results.", "values": {"sites": {"La": {"Vzz_1e21_V_per_m2": -18.7, "asymmetry": 0.05, "isotope": "139La", "quadrupole_coupling_size_MHz": 93.1, "highest_NQR_line_MHz": 19.9}, "Cu": {"Vzz_1e21_V_per_m2": -12.6, "asymmetry": 0.08, "Vzz_axis": "at 90° to its shortest bond (to O)", "isotope": "63Cu", "quadrupole_coupling_size_MHz": 66.9, "highest_NQR_line_MHz": 33.5}, "O1": {"Vzz_1e21_V_per_m2": 7.45, "asymmetry": 0.42, "isotope": "17O", "quadrupole_coupling_size_MHz": 4.61, "highest_NQR_line_MHz": 1.34}, "O2": {"Vzz_1e21_V_per_m2": -1.95, "asymmetry": 0.63, "isotope": "17O", "quadrupole_coupling_size_MHz": 1.21, "highest_NQR_line_MHz": 0.34}}}, "structure": {"cell": {"a": 5.342, "b": 13.097, "c": 5.477}, "sites": [["La", "8f", 0, 0.1389, 0.4884], ["Cu", "4a", 0, 0, 0], ["O", "8e", 0.25, 0.4893, 0.25], ["O", "8f", 0, 0.1854, 0.0543]], "relaxed_in": "r²SCAN+U (U = 3 eV on Cu)", "starting_structure": "a calculated one from the Materials Project"}, "ground_state": {"method": "r²SCAN+U", "program": "dft", "energy_above_hull_meV_per_atom": 22, "magnetic_order": "antiferromagnetic"}, "notes_on_the_results": {"notes": ["Among the atoms of Cu, Vzz lies along 2 different directions.", "By Löwdin's projections, Cu's d orbitals hold 9.31 electrons, and dxy + dx²−y² − (dxz + dyz)/2 − dz² is −0.58, with z along the axis of Vzz. These counts move charge from anions to cations, so they compare only between sites with like neighbours, and to about 0.03 electron. A positive imbalance makes Vzz more positive, but uneven p orbitals, which aren't counted, often outweigh it.", "The remaining notes are on the crystal's structure and ground state.", "The crystal's relaxation began in space group Cmc2_1 with 42 atoms in the primitive cell, and ended within 0.03 Å of the higher symmetry of space group Cmce.", "The crystal lies 22 meV per atom above another structure of this formula, one from the Materials Project in space group I4/mmm.", "The electrons with a U may settle in several states, and this is the lowest that a search found in this cell."]}, "run_times": {"this_property": ["r²SCAN+U single point with electric field gradients (42 atoms, 100 k-points, spin-polarised): 6.3 min on 16 vCPUs (Intel Xeon).", "r²SCAN+U single point (42 atoms, 100 k-points, spin-polarised): 4.2 min on 16 vCPUs (AMD EPYC).", "Together these used 2.8 vCPU-hours."]}}